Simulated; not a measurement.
{"formula": "K2PdBrF3", "space_group": "Amm2", "property": "relaxed structure and formation energy", "method": {"name": "r²SCAN", "program": "dft", "known_error": "On oxides and halides in our tests, it missed measured formation enthalpies by 0.07 eV per atom and volumes by 1% on average. Its competing phases and elements may have used any of our builds. Put on one zero, their energies agreed within 0.13 meV per atom in nine of ten, but about one magnetic run in fifty ended in another state."}, "notes": ["A learned potential took the relaxation's first steps, and DFT finished it. No distortion of lower symmetry was looked for, except any that an order of spins or orbitals brings, so the crystal may be unstable against one.", "The hull is built from a list of measured and predicted phases of these elements, in the same method. Most of those were relaxed by a learned potential and then loosely by DFT, which in a few left the potential's cell as it was.", "In our tests the cohesive energies of 22 transition metals missed by 0.4 eV per atom on average, and a compound carries its elements' errors in proportion.", "A label such as F1 counts that element's sites, in the structure's order.", "The formation energy is relative to bcc K, fcc Pd (ferromagnetic in r²SCAN, unlike the real metal; the moments lower that metal by about 10 meV per Pd atom), solid Br₂ and F₂ molecules.", "In our tests on compounds of Rh, Ir, Pd, Pt or Au with oxygen or a halogen, the gap in r²SCAN was typically 30 to 50% narrower than HSE06's, which may itself be too wide."], "structure": {"cell": {"a": 3.655, "b": 10.004, "c": 7.706}, "sites": [["K", "4d", 0, 0.2052, 0], ["Pd", "2b", 0.5, 0, 0.289], ["Br", "2b", 0.5, 0, 0.5997], ["F", "2b", 0.5, 0, 0.0266], ["F", "4e", 0.5, 0.1974, 0.2786]], "relaxed_in": "r²SCAN", "before_relaxation": {"source": "a calculated one, made by putting other elements into a structure from the Materials Project or the Crystallography Open Database and relaxing it with the learned potential PET-OMat", "space_group": "Amm2", "cell": {"a": 3.75, "b": 10.159, "c": 7.924}, "sites": [["K", "4d", 0, 0.2079, 0], ["Pd", "2b", 0.5, 0, 0.2832], ["Br", "2b", 0.5, 0, 0.5865], ["F", "2b", 0.5, 0, 0.0252], ["F", "4e", 0.5, 0.1969, 0.2759]]}}, "values": {"formation_energy_eV_per_atom": -2.123, "energy_above_hull_meV_per_atom": 5, "cohesive_energy_eV_per_atom": 3.52, "band_gap_eV": 1.34, "gap_is_direct": true, "least_direct_gap_eV": 1.34, "density_g_per_cm3": 3.79, "volume_Å3_per_atom": 20.12, "magnetic_order": "none", "dimensions_of_bonding": 3, "is_polar": true, "nearest_neighbours_Å": {"Pd–F": 1.98, "Pd–Br": 2.39, "K–F": 2.68}, "neighbours": {"K": "6 F (2 at 2.68, 2 at 2.76 and 2 at 2.82 Å), 2 Pd at 3.54 Å and 2 Br at 3.55 Å [distorted KF₆Br₂ cube; 2 more Br at 4.13 Å]", "Pd": "3 F (2 at 1.98 and 1 at 2.02 Å) and 1 Br at 2.39 Å [PdF₃Br square]", "Br": "1 Pd at 2.39 Å and 4 K at 3.55 Å", "F1": "1 Pd at 2.02 Å and 4 K at 2.76 Å", "F2": "1 Pd at 1.98 Å and 4 K (2 at 2.68 and 2 at 2.82 Å)"}, "shortest_distances_of_other_pairs_Å": {"K–K": 3.65, "Pd–Pd": 3.65}, "lowest_mixture_of_other_formulas": [{"formula": "K2PdF4", "space_group": "C2/m", "share_of_atoms": 0.75, "formation_energy_eV_per_atom": -2.387, "structure_is_from": "the Materials Project"}, {"formula": "K2PdBr4", "space_group": "P4/mmm", "share_of_atoms": 0.25, "formation_energy_eV_per_atom": -1.347, "structure_is_from": "the Materials Project"}], "energy_above_that_mixture_meV_per_atom": 4}, "notes_on_the_results": {"notes": ["The crystal lies 5 meV per atom above another structure of this formula, one from our own calculations in space group Cmcm. That structure has a formation energy of −2.128 eV per atom and 19.9 Å³ per atom, and is listed with 14 atoms in its primitive cell. On its own mesh of k-points, that structure's gap is 1.5 eV in r²SCAN.", "No moments survive from a start with parallel spins.", "The band gap is direct, at the zone-boundary point k = (0, 1, 0). The valence bands are as high at Γ, to within 0.01 eV. Here k is in the reciprocal axes of the conventional cell."]}, "run_times": {"relaxation_and_ground_state": ["r²SCAN single point, 2 runs (7 atoms): 14 s (72 k-points, spin-polarised) and 20 s (250 k-points) on 4 vCPUs (Intel Xeon).", "r²SCAN relaxation (7 atoms, 72 k-points, 6 steps): 12 s on 4 vCPUs (Intel Xeon).", "r²SCAN single point with band energies, 2 runs (7 atoms, 72 k-points): 6 s (bands at 8 k-points) and 19 s (bands at 87 k-points) on 4 vCPUs.", "Together these used 4.7 vCPU-minutes."]}}